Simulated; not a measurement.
{"formula": "Ag3InBr8", "space_group": "C2/m", "property": "orbital make-up of the electronic states", "method": {"name": "r²SCAN+rVV10, with Löwdin's projections of the states", "program": "our DFT code", "known_error": "In our tests on 61 crystals, our DFT code and VASP agreed within 0.05 eV on a centre and 1 point on a share nine times in ten, but another choice of orbitals often changes a share by 10 to 60% of itself, and typically moves a centre by 0.1 eV, or by 0.3 for an early metal's d and 0.7 for a metal's p."}, "notes": ["Our DFT code projects the states on free atoms' orbitals, made orthogonal by Löwdin's method, and our own script averages over energy, so counts and shares are approximate.", "A shell's centre is the mean energy of the middle 80% of its filled states, over all its element's atoms, and its marks are the means around their 10% and 90% points. Its count includes its share of the bonds, so a formally empty shell has one too.", "Energies are from the Fermi level, and states are counted down to −12 eV, or −17 for In 5s, In 5p and Br 4p. A shell may have gaps between its marks, so its centre is a mean and needn't be a level. Weight in a distant band can pull a mark far out, and the centre too.", "Densities of states are of both spins, and are converged to about 5%, except beside narrow peaks and in dips. Those at the Fermi level are averaged over about 0.1 eV, so beside a steep edge they take in its tail.", "The rest of the states lies in shells that aren't named, such as most elements' outer s, or in no orbital, as between the atoms. Most metals' empty p shells aren't projected on, so their neighbours' counts and shares take in part of that weight.", "These states are calculated without spin–orbit coupling, which would split Br 4p and In 5p.", "The remaining notes are on the crystal's structure and ground state.", "Without a U, r²SCAN+rVV10 can turn an insulating oxide or halide with moments into a metal.", "r²SCAN+rVV10 can give a metal moments that are too large, or that the real one lacks, and can choose the wrong order."], "caution": "The crystal's structure or ground state is in some doubt; see the notes after the results.", "structure": {"cell": {"a": 13.655, "b": 7.628, "c": 7.336, "beta": 119.37}, "sites": [["Ag", "2a", 0, 0, 0], ["Ag", "4f", 0.25, 0.25, 0.5], ["In", "2b", 0, 0.5, 0], ["Br", "4i", 0.2532, 0, 0.2588], ["Br", "4i", 0.2662, 0, 0.7798], ["Br", "8j", 0.0065, 0.2523, 0.7511]], "relaxed_in": "r²SCAN+rVV10", "starting_structure": "a calculated one from the Alexandria database"}, "values": {"filled_shells": {"Ag 4d": {"electrons_per_atom": 9.7, "centre_eV": -3.15, "lower_mark_eV": -4.4, "upper_mark_eV": -1.3}, "In 5s": {"electrons_per_atom": 0.9, "centre_eV": -6.58, "lower_mark_eV": -14.3, "upper_mark_eV": -4.7}, "In 5p": {"electrons_per_atom": 1.5, "centre_eV": null, "lower_mark_eV": null, "upper_mark_eV": -2.4}, "Br 4p": {"electrons_per_atom": 5.4, "centre_eV": -2.52, "lower_mark_eV": -4.4, "upper_mark_eV": -0.7}}, "states_at_the_fermi_level_per_eV_per_atom": 0.58, "mean_states_per_eV_per_atom_in_ranges_from_the_fermi_level": {"−1.5 to 0 eV": 0.76, "−0.3 to 0 eV": 0.6, "0 to 0.3 eV": 0.53, "0 to 1.5 eV": 0.11}, "shares_at_the_fermi_level_percent": {"Br 4p": 69, "Ag 4d": 30, "the rest": 2}, "states_at_the_fermi_level_per_eV_per_atom_of_its_element": {"Ag 4d": 0.69, "In 5s": 0.001, "In 5p": 0.012, "Br 4p": 0.6}}, "ground_state": {"method": "r²SCAN+rVV10", "program": "our DFT code", "energy_above_hull_meV_per_atom": 17, "magnetic_order": "antiferromagnetic", "kind_of_order_is_decided_in_this_method": false}, "notes_on_the_results": {"notes": ["Part of In 5p lies far down, among the s bands, which pull its lower mark down to −15.0 eV, and can pull its centre too, which comes out at −7.43 eV, so neither is given as a value.", "Within 1.5 eV of the Fermi level the density of states, per eV and atom and averaged over about 0.1 eV, is highest (1.18) at the lower end of that range. Within 1.5 eV of the Fermi level it is lowest (0.000) at +1.05 eV.", "The remaining notes are on the crystal's structure and ground state.", "The magnetic order is undecided, since the lowest states are too close to rank with confidence."]}, "run_times": {"this_property": ["Our DFT code, r²SCAN+rVV10 single point with density of states (24 atoms, 6×6×6 k-mesh, 10×10×10 k-mesh for the density of states, spin-polarised): 4.6 min on 16 vCPUs (Intel Xeon)."]}}